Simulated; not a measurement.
{"film": "amorphous In–Zn oxide (In:Zn = 1:3)", "defect": "one added H", "series": "Added H atoms in amorphous In–Zn oxide (In:Zn = 1:3), from site to site", "method": "Plane-wave PAW DFT in our DFT code, at the one k-point (¼, ¼, ¼) and at the film's own fixed lattice. r²SCAN found the structures, with the middle of a smooth cutoff at 330 eV in the searches and then at 540 eV. HSE06, DD-PBE0 and HISS are single points at those structures, at 510 eV. DD-PBE0 has 1/ε∞ = 0.252 of exact exchange, by the film's calculated ε∞, and HISS is a double range-separated hybrid. An even number of electrons was relaxed without spin, and then tested for a lower magnetic state in r²SCAN, but in the hybrids only at saddles with a narrow gap. \"HSE06, relaxed\" is no single point, but has each structure converged again in HSE06. At each charge DFT relaxed starting structures about the site, and for a full shell that stayed there a learned potential proposed more. The lowest form at the site was taken, which needn't be the lowest in the cell. Where hops were searched, it then settled, step by step, into any lower minimum that it reaches with its electrons kept, either over less than 0.2 eV or, if that minimum is no hop away, by a way no higher than its lowest hop. Values are for the settled form unless they say otherwise. H was searched throughout one sphere, of radius 3.5 Å about an O, so its forms lie at different places. At +1 it's a hydroxyl. At −1 it was searched as H⁻ on metal, and separately as a hydroxyl beside two electrons that metals trap within 4.2 Å of the H, and a level takes the lower of those in each method unless it says otherwise. That second search mostly began by drawing two metals together as the O between them made way. It had no learned potential, hops or settling, so how fast its form arises is unknown, and charge 0 wasn't started from it. A hop moves an O or H by over 1.5 Å to another site, or changes what an H is bonded to. It keeps any trapped electrons at every minimum and saddle on its way, and in r²SCAN has a barrier back of at least 0.15 eV. Its barrier is r²SCAN's highest saddle over the start, with no zero-point energy or correction for images. Where it has several, those within 0.1 eV of that one were tested too, and some lower ones, as where its prefactor is large. Its rate adds the waiting time over any of them that lengthens the wait by a quarter or more in some method. An untested one may still be the slowest. A rate is along that one way, and counts no time in any minimum but the start. A hop's end may fall further. A single hop may be undone, so these aren't the activation energies of diffusion. Climbing-image nudged elastic bands (NEBs) ran towards the likeliest neighbouring minima. A saddle was sought at each hump, and any that converged was relaxed down both sides, until saddles, or NEBs with no hump, joined the two ends, or a few rounds had run. The lowest hops found are given, with each sort of end in turn. Rates are from harmonic transition-state theory with quantum modes and no thermal expansion, times Skodje and Truhlar's tunnelling factor for a parabolic barrier. A prefactor is one saddle's rate divided by exp(−barrier/kT), so it includes the zero-point energy, which the barrier leaves out. Every method's rate has r²SCAN's prefactor, in which any other mode within 15 cm⁻¹ of zero counts as 15. The modes are the whole cell's, at the lower cutoff. Structures and charges are r²SCAN's. In, Ga and Zn count as bonded to O within 2.65, 2.35 and 2.5 Å, and to H within 2.45, 2.2 and 2.25. A bond to O is broken or made if it passes that by 0.15 Å on both sides. Coordinates are in Å from the O, the vacant site, the H or the middle of two H.", "film's_making": "The film is modelled by 7 cubic, periodic and stoichiometric cells of 153 atoms, with no surface and no hydrogen of their own. A learned potential cooled each from a melt, at 30 K/ps from 1,900 to 700 K, at no pressure. Most compositions were cooled more slowly, but those like this one then tend to crystallise. 3 more of this film's cells were dropped for beginning to crystallise. r²SCAN relaxed the cells to zero pressure, though a cube keeps a shear stress of about 1 GPa, and aged them: it put a vacancy (neutral, and +2) or a proton at each O, or a hydride beside each metal atom, relaxed, undid that and relaxed again, and kept any form that was over 0.04 eV lower with no O–O or metal–metal bond. A wider search can still find lower ones. A sputtered or ALD film isn't made so, and its structure may differ.", "known_errors": "At 34 sites r²SCAN's search was repeated with twice the effort and another seed. Of their 50 lowest barriers, 37 stayed within 0.05 eV. The rest moved by a median of 24%, and three several-fold, mostly as the defect began in another form. At the full cutoff and with opposite finite differences, 12 hops' r²SCAN prefactors moved by 0.08 of a decade (root mean square; 20%), but the harmonic approximation itself wasn't tested. Converged again in cells eight times as large, in r²SCAN at the lower cutoff, 61 barriers moved by 0.10 eV (root mean square; 12% of their mean), and most where the defect rearranges the film widely. Nine more had saddles whose filled level lay over r²SCAN's conduction edge or within 0.3 eV of it, and at least four of those ionised. Even with their electrons kept at the defect, the nine fell by 25% on average (17% in HSE06 at those structures), and two by over 75%. At the same structures, 31 r²SCAN barriers differed in VASP by 0.05 eV (root mean square; 6%). Against the RPA at the same structures, 36 barriers of defects with H were on average 12% lower in r²SCAN, and 7 to 8% in HSE06 and DD-PBE0, while HISS's scattered by 12%. For 24 of bare vacancies, the root mean square difference was 5% in HSE06 and DD-PBE0, 10% in r²SCAN and 14% in HISS. ", "lab_check": "We found no measurement of single hops in a film, or of H⁻'s, so only H⁺'s long-range diffusion was tested. For H⁺ in crystalline In₂O₃, HSE06's diffusivity at 450 °C was 6 times the measured one, within our bar of 30 times, but its activation energy was 44% (0.21 eV) too high, which misses our bar of 25%. In amorphous InGaZnO₄, HSE06's diffusivity (a geometric mean of eight cells) was off from four measured ones by a factor of 12 (from the logarithms' root mean square), within the bar of 30, being about 12 times too low at 100 °C and 19 times too high at 400. Its activation energy was 54% (0.44 eV) over the slope through those four, which misses the bar of 25%, and the other methods' were 46 to 68% over. The search was widened after the first comparison, in which HSE06 had a factor of 14 and 61%. The four are from one study, by way of a later paper's figure, of films rich in H whose ratio we took to be 1:1:1, and don't lie on one line: deuterium's slope up to 200 °C is 0.89 eV, and H's from 300 °C is 1.29. In crystalline ZnO, where we set no bar as measured slopes disagree, HSE06's diffusivity at 300 °C was about 85 times two measured ones, which traps may lower. Models of films' anneals and transistors' drift that were built on like calculations have missed their tests against measurements.", "cell": {"atoms": "In18 Zn54 O81", "side_Å": 12.46, "film's_density_g/cm³": 6.03}, "site": "cell 6, site 133, an O that was chosen at random, apart from its cell's others", "charges": [{"charge": "+1", "start": {"hydrogen_is": "a hydroxyl", "hydrogen": [{"nearest_O_Å": 1.005, "next_O_Å": 1.66, "between_those_O_Å": 2.63, "nearest_O's_metals": "Zn at 2.04 Å (4 O), Zn at 2.05 Å (4 O), In at 2.21 Å (6 O)", "Bader_charge_e": 0.63}]}, "search": "33 relaxations at neighbouring places, 72 NEBs and 92 saddles", "hops": [{"hop": "the proton moves to another O", "saddles_on_the_way": 1, "H_moves_Å": [1.19], "film's_change": {"furthest_move": "O by 1.19 Å", "move_over_0.5_Å": "4 O and 2 Zn", "bonds_broken": "2 In–O and 4 Zn–O", "bonds_made": "1 In–O and 3 Zn–O"}, "saddle": {"its_unstable_mode_moves_most": "O", "hydrogen": [{"nearest_O_Å": 1.001, "next_O_Å": 1.75, "between_those_O_Å": 2.72, "nearest_O's_metals": "Zn at 2.05 Å (4 O), In at 2.19 Å (5 O), In at 2.22 Å (5 O)", "Bader_charge_e": 0.63}], "moving_O's_metals": "Zn at 1.88 Å (4 O), Zn at 1.91 Å (4 O), In at 2.08 Å (6 O), Zn at 2.47 Å (4 O)", "atoms_within_3.5_Å_of_the_moving_O_xyz": "O 0.00 0.00 0.00; Zn 0.68 0.96 -1.47; Zn 1.01 -0.69 1.48; In -1.98 -0.56 -0.34; Zn 0.87 -1.86 -1.37; O -0.83 -1.40 -2.16; O -2.46 1.43 0.44; O 2.40 0.69 1.49; O 2.15 -2.00 0.02; Zn -1.09 2.74 0.19; O -0.27 2.67 -1.50; Zn 3.14 -0.35 -0.23; O 0.10 -1.88 2.57; O 2.63 1.20 -1.38; O -1.92 -2.66 -0.02; Zn 2.59 2.27 0.40", "imaginary_wavenumber_cm⁻¹": 67}, "end": {"hydrogen_is": "a hydroxyl", "hydrogen": [{"nearest_O_Å": 0.974, "next_O_Å": 2.21, "between_those_O_Å": 2.98, "nearest_O's_metals": "Zn at 2.06 Å (4 O), In at 2.21 Å (5 O), In at 2.26 Å (6 O)", "Bader_charge_e": 0.6}]}, "end_over_the_start_eV": {"r²SCAN": 0.18, "HSE06": 0.18, "DD-PBE0": 0.18, "HISS": 0.18, "HSE06, relaxed": 0.18}, "barrier_eV": {"r²SCAN": 0.52, "HSE06": 0.57, "DD-PBE0": 0.56, "HISS": 0.54, "HSE06, relaxed": 0.56}, "barrier's_range_across_methods": {"eV": 0.04, "percent_of_their_mean": 8}, "repeats": [{"method": "Exact exchange with RPA correlation in our DFT code, on r²SCAN's orbitals, with a screening cutoff of 200 eV and at the same k-point and structures. The program warns of so coarse a mesh, but in one InGaZnO₄ cell a 2×2×2 one moved a level and two barriers by under 0.01 eV (about 1% of a barrier).", "barrier_eV": 0.63}], "zero-point_change_eV": -0.01, "rates": {"100 °C": {"prefactor_THz": 39.0, "log10_of_the_rate_per_second": {"r²SCAN": 6.5, "HSE06": 5.9, "DD-PBE0": 6.0, "HISS": 6.3, "HSE06, relaxed": 6.0}, "range_in_decades": 0.6, "H's_rate_over_D's": 1.0}, "250 °C": {"prefactor_THz": 40.0, "log10_of_the_rate_per_second": {"r²SCAN": 8.6, "HSE06": 8.2, "DD-PBE0": 8.2, "HISS": 8.4, "HSE06, relaxed": 8.2}, "range_in_decades": 0.4, "H's_rate_over_D's": 1.0}, "400 °C": {"prefactor_THz": 41.0, "log10_of_the_rate_per_second": {"r²SCAN": 9.7, "HSE06": 9.4, "DD-PBE0": 9.4, "HISS": 9.6, "HSE06, relaxed": 9.4}, "range_in_decades": 0.3, "H's_rate_over_D's": 1.0}}}, {"hop": "the proton moves to another O", "saddles_on_the_way": 4, "H_moves_Å": [3.31], "film's_change": {"furthest_move": "Zn by 1.21 Å", "move_over_0.5_Å": "5 Zn and 7 O", "bonds_broken": "1 In–O and 6 Zn–O", "bonds_made": "5 Zn–O"}, "saddle": {"its_unstable_mode_moves_most": "H", "hydrogen": [{"nearest_O_Å": 1.168, "next_O_Å": 1.3, "between_those_O_Å": 2.45, "nearest_O's_metals": "Zn at 1.98 Å (4 O), Zn at 2.12 Å (5 O), Zn at 2.16 Å (4 O)", "Bader_charge_e": 0.61}], "atoms_within_3.5_Å_of_the_moving_H_xyz": "H 0.00 0.00 0.00; O -0.12 -0.77 -0.87; O -0.03 0.67 1.11; Zn -1.05 0.69 -1.81; Zn 0.92 -0.75 1.86; Zn -1.43 -1.81 0.49; Zn 1.77 -1.68 -1.16; O -1.25 2.47 -1.08; Zn -2.01 0.93 1.99; O 2.51 -1.49 0.68; O -2.69 -0.64 1.24; O -0.24 -2.35 2.03; Zn 0.32 2.28 2.17; O 2.96 0.38 -1.75", "imaginary_wavenumber_cm⁻¹": 722}, "end": {"hydrogen_is": "a hydroxyl", "hydrogen": [{"nearest_O_Å": 0.995, "next_O_Å": 1.7, "between_those_O_Å": 2.65, "nearest_O's_metals": "Zn at 1.90 Å (4 O), Zn at 2.01 Å (4 O), Zn at 2.21 Å (4 O)", "Bader_charge_e": 0.62}]}, "end_over_the_start_eV": {"r²SCAN": -0.16, "HSE06": -0.2, "DD-PBE0": -0.2, "HISS": -0.22, "HSE06, relaxed": -0.21}, "barrier_eV": {"r²SCAN": 1.2, "HSE06": 1.21, "DD-PBE0": 1.22, "HISS": 1.3, "HSE06, relaxed": 1.21}, "barrier's_range_across_methods": {"eV": 0.1, "percent_of_their_mean": 8}, "zero-point_change_eV": -0.12, "other_saddles_that_slow_it": [{"over_r²SCAN's_highest_eV": {"r²SCAN": -0.01, "HSE06": -0.02, "DD-PBE0": -0.03, "HISS": -0.09}, "imaginary_wavenumber_cm⁻¹": 49, "zero-point_change_eV": -0.01, "prefactor_THz": {"100 °C": 12.0, "250 °C": 11.0, "400 °C": 11.0}}], "rates": {"100 °C": {"prefactor_THz": 2000.0, "log10_of_the_rate_per_second": {"r²SCAN": -3.1, "HSE06": -3.0, "DD-PBE0": -3.0, "HISS": -3.4, "HSE06, relaxed": -2.9}, "range_in_decades": 0.5, "H's_rate_over_D's": 1.1}, "250 °C": {"prefactor_THz": 830.0, "log10_of_the_rate_per_second": {"r²SCAN": 1.5, "HSE06": 1.6, "DD-PBE0": 1.6, "HISS": 1.3, "HSE06, relaxed": 1.6}, "range_in_decades": 0.4, "H's_rate_over_D's": 1.1}, "400 °C": {"prefactor_THz": 520.0, "log10_of_the_rate_per_second": {"r²SCAN": 4.1, "HSE06": 4.2, "DD-PBE0": 4.1, "HISS": 3.9, "HSE06, relaxed": 4.2}, "range_in_decades": 0.3, "H's_rate_over_D's": 1.1}}, "notes": ["Its rates, and H's over D's (in r²SCAN), count the other saddle given too, while the barrier and the prefactor beside them are those of r²SCAN's highest alone. A height over it is from single points at both saddles, as the search left them, with spin tested only at a narrow gap. Relaxed HSE06 takes HSE06's."]}, {"hop": "the proton moves to another O", "saddles_on_the_way": 3, "at_the_highest": "a rearrangement on the way", "H_moves_Å": [3.02], "film's_change": {"furthest_move": "Zn by 1.40 Å", "move_over_0.5_Å": "5 Zn, 7 O and 1 In", "bonds_broken": "2 In–O and 7 Zn–O", "bonds_made": "5 Zn–O"}, "saddle": {"its_unstable_mode_moves_most": "Zn", "hydrogen": [{"nearest_O_Å": 0.991, "next_O_Å": 1.8, "between_those_O_Å": 2.73, "nearest_O's_metals": "Zn at 2.00 Å (3 O), Zn at 2.01 Å (4 O), In at 2.15 Å (5 O)", "Bader_charge_e": 0.6}], "atoms_within_3.5_Å_of_the_moving_H_xyz": "H 0.00 0.00 0.00; O 0.25 0.54 -0.79; O 0.10 -1.44 1.08; Zn -0.77 0.05 2.03; Zn 2.26 0.46 -0.68; In 0.16 -1.14 -2.13; Zn -0.71 2.26 -1.12; O -0.98 1.98 1.54; O -1.95 -1.16 -2.03; O -2.82 -0.07 1.14; Zn -2.94 0.06 -0.83; Zn 1.97 -2.06 1.50; O 3.14 -0.08 1.02; O 2.33 -0.66 -2.28; O -2.54 1.95 -1.16", "imaginary_wavenumber_cm⁻¹": 104}, "end": {"hydrogen_is": "a hydroxyl", "hydrogen": [{"nearest_O_Å": 1.0, "next_O_Å": 1.77, "between_those_O_Å": 2.76, "nearest_O's_metals": "Zn at 2.01 Å (4 O), Zn at 2.04 Å (4 O), In at 2.20 Å (6 O)", "Bader_charge_e": 0.62}]}, "end_over_the_start_eV": {"r²SCAN": 0.75, "HSE06": 0.78, "DD-PBE0": 0.78, "HISS": 0.82, "HSE06, relaxed": 0.77}, "barrier_eV": {"r²SCAN": 1.25, "HSE06": 1.26, "DD-PBE0": 1.26, "HISS": 1.29, "HSE06, relaxed": 1.25}, "barrier's_range_across_methods": {"eV": 0.04, "percent_of_their_mean": 3}, "zero-point_change_eV": -0.01, "rates": {"100 °C": {"prefactor_THz": 27.0, "log10_of_the_rate_per_second": {"r²SCAN": -3.4, "HSE06": -3.6, "DD-PBE0": -3.6, "HISS": -4.0, "HSE06, relaxed": -3.5}, "range_in_decades": 0.6, "H's_rate_over_D's": 1.0}, "250 °C": {"prefactor_THz": 28.0, "log10_of_the_rate_per_second": {"r²SCAN": 1.4, "HSE06": 1.3, "DD-PBE0": 1.3, "HISS": 1.0, "HSE06, relaxed": 1.4}, "range_in_decades": 0.4, "H's_rate_over_D's": 1.0}, "400 °C": {"prefactor_THz": 29.0, "log10_of_the_rate_per_second": {"r²SCAN": 4.1, "HSE06": 4.1, "DD-PBE0": 4.0, "HISS": 3.8, "HSE06, relaxed": 4.1}, "range_in_decades": 0.3, "H's_rate_over_D's": 1.0}}}], "notes": ["It also shifts to and from a neighbouring place, over less than 0.2 eV and with too low a barrier back to count as a hop."]}, {"charge": "−1", "start": {"hydrogen_is": "H on metal", "hydrogen": [{"nearest_O_Å": 2.565, "its_metals": "In at 1.76 Å (4 O)", "Bader_charge_e": -0.39}]}, "search": "22 relaxations at neighbouring places, 15 NEBs and 19 saddles", "ionising": "It can give electrons to the conduction band, as it becomes a hydroxyl. In r²SCAN the lowest such way found has its top 0.49 eV over the start. That is only an upper bound, and has no rate, since the band lies well over its true edge at this k-point.", "hops": [{"hop": "H moves among the metals", "saddles_on_the_way": 2, "at_the_highest": "a rearrangement on the way", "H_moves_Å": [2.18], "film's_change": {"furthest_move": "O by 1.19 Å", "move_over_0.5_Å": "3 O, 2 Zn and 1 In", "bonds_broken": "5 Zn–O", "bonds_made": "1 In–O and 2 Zn–O"}, "saddle": {"its_unstable_mode_moves_most": "Zn", "hydrogen": [{"nearest_O_Å": 2.59, "its_metals": "Zn at 1.65 Å (3 O), In at 2.06 Å (4 O)", "Bader_charge_e": -0.42}], "moving_O's_metals": "Zn at 1.99 Å (4 O), Zn at 1.99 Å (4 O), In at 2.22 Å (6 O)", "atoms_within_3.5_Å_of_the_moving_O_xyz": "O 0.00 0.00 0.00; Zn 1.84 0.72 -0.23; Zn -0.81 1.74 -0.55; In -1.97 -0.87 0.55; Zn -0.36 -1.48 -2.05; In 1.36 -2.28 0.61; O -2.55 1.22 0.41; H 1.27 0.99 2.46; O -0.77 -2.73 0.80; O -2.18 -1.28 -1.53; Zn -0.26 0.65 2.95; O 2.90 -0.95 0.08; O 1.25 -2.31 -1.59; O 2.16 0.56 -2.20; O -0.44 2.05 -2.45; O -1.65 -0.72 2.68", "imaginary_wavenumber_cm⁻¹": 82}, "end": {"hydrogen_is": "H on metal", "hydrogen": [{"nearest_O_Å": 2.608, "its_metals": "Zn at 1.56 Å (3 O)", "Bader_charge_e": -0.39}]}, "end_over_the_start_eV": {"r²SCAN": 0.02, "HSE06": 0.12, "DD-PBE0": 0.11, "HISS": 0.09, "HSE06, relaxed": 0.12}, "barrier_eV": {"r²SCAN": 0.28, "HSE06": 0.34, "DD-PBE0": 0.34, "HISS": 0.3, "HSE06, relaxed": 0.34}, "barrier's_range_across_methods": {"eV": 0.06, "percent_of_their_mean": 20}, "repeats": [{"method": "Exact exchange with RPA correlation in our DFT code, on r²SCAN's orbitals, with a screening cutoff of 200 eV and at the same k-point and structures. The program warns of so coarse a mesh, but in one InGaZnO₄ cell a 2×2×2 one moved a level and two barriers by under 0.01 eV (about 1% of a barrier).", "barrier_eV": 0.43}], "zero-point_change_eV": 0.01, "other_saddles_that_slow_it": [{"over_r²SCAN's_highest_eV": {"r²SCAN": -0.02, "HSE06": -0.01, "DD-PBE0": -0.01, "HISS": 0.0}, "imaginary_wavenumber_cm⁻¹": 62, "zero-point_change_eV": 0.0, "prefactor_THz": {"100 °C": 5.2, "250 °C": 5.7, "400 °C": 5.9}}], "rates": {"100 °C": {"prefactor_THz": 3.3, "log10_of_the_rate_per_second": {"r²SCAN": 8.6, "HSE06": 7.7, "DD-PBE0": 7.7, "HISS": 8.3, "HSE06, relaxed": 7.7}, "range_in_decades": 0.9, "H's_rate_over_D's": 1.0}, "250 °C": {"prefactor_THz": 3.6, "log10_of_the_rate_per_second": {"r²SCAN": 9.7, "HSE06": 9.1, "DD-PBE0": 9.1, "HISS": 9.5, "HSE06, relaxed": 9.1}, "range_in_decades": 0.7, "H's_rate_over_D's": 1.0}, "400 °C": {"prefactor_THz": 3.7, "log10_of_the_rate_per_second": {"r²SCAN": 10.3, "HSE06": 9.8, "DD-PBE0": 9.8, "HISS": 10.1, "HSE06, relaxed": 9.8}, "range_in_decades": 0.5, "H's_rate_over_D's": 1.0}}, "notes": ["Its rates, and H's over D's (in r²SCAN), count the other saddle given too, while the barrier and the prefactor beside them are those of r²SCAN's highest alone. A height over it is from single points at both saddles, as the search left them, with spin tested only at a narrow gap. Relaxed HSE06 takes HSE06's."]}, {"hop": "H moves among the metals", "saddles_on_the_way": 1, "H_moves_Å": [2.52], "film's_change": {"furthest_move": "O by 1.44 Å", "move_over_0.5_Å": "3 O and 1 Zn", "bonds_broken": "4 Zn–O", "bonds_made": "1 In–O and 3 Zn–O"}, "saddle": {"its_unstable_mode_moves_most": "O", "hydrogen": [{"nearest_O_Å": 2.46, "its_metals": "Zn at 1.72 Å (3 O), In at 2.27 Å (5 O)", "Bader_charge_e": -0.45}], "moving_O's_metals": "Zn at 1.92 Å (4 O), Zn at 1.93 Å (4 O), In at 2.10 Å (5 O), Zn at 2.37 Å (5 O)", "atoms_within_3.5_Å_of_the_moving_O_xyz": "O 0.00 0.00 0.00; Zn -1.77 0.73 0.20; Zn 0.89 -0.78 1.52; In 0.45 0.56 -1.97; Zn -1.31 -1.96 0.20; H 0.92 2.46 0.33; O -1.75 0.58 -1.92; Zn 0.33 1.95 1.86; O -2.30 -0.58 1.50; O 1.77 -1.08 -2.11; O -0.16 -2.39 1.78; O 2.72 -0.53 1.18; O 0.00 0.42 3.03; O -0.96 -2.62 -1.63; Zn 3.32 -0.36 -0.68; Zn -1.31 -1.07 3.06", "imaginary_wavenumber_cm⁻¹": 149}, "end": {"hydrogen_is": "H on metal", "hydrogen": [{"nearest_O_Å": 2.448, "its_metals": "Zn at 1.67 Å (3 O), Zn at 1.78 Å (4 O)", "Bader_charge_e": -0.45}]}, "end_over_the_start_eV": {"r²SCAN": 0.59, "HSE06": 0.61, "DD-PBE0": 0.61, "HISS": 0.63, "HSE06, relaxed": 0.61}, "barrier_eV": {"r²SCAN": 0.86, "HSE06": 0.91, "DD-PBE0": 0.91, "HISS": 1.0, "HSE06, relaxed": 0.9}, "barrier's_range_across_methods": {"eV": 0.14, "percent_of_their_mean": 15}, "zero-point_change_eV": -0.03, "rates": {"100 °C": {"prefactor_THz": 88.0, "log10_of_the_rate_per_second": {"r²SCAN": 2.3, "HSE06": 1.7, "DD-PBE0": 1.6, "HISS": 0.4, "HSE06, relaxed": 1.7}, "range_in_decades": 1.9, "H's_rate_over_D's": 1.2}, "250 °C": {"prefactor_THz": 76.0, "log10_of_the_rate_per_second": {"r²SCAN": 5.6, "HSE06": 5.1, "DD-PBE0": 5.1, "HISS": 4.2, "HSE06, relaxed": 5.2}, "range_in_decades": 1.3, "H's_rate_over_D's": 1.1}, "400 °C": {"prefactor_THz": 71.0, "log10_of_the_rate_per_second": {"r²SCAN": 7.4, "HSE06": 7.0, "DD-PBE0": 7.0, "HISS": 6.4, "HSE06, relaxed": 7.1}, "range_in_decades": 1.0, "H's_rate_over_D's": 1.1}}}]}], "note_on_the_runs": "A run of rough relaxations has up to four, with the time of all and the steps of the longest.", "run_times": ["rough r²SCAN relaxations of a search, in our DFT code, 15 runs (154 atoms): 110 to 419 s each on 8 vCPUs (AMD EPYC).", "rough r²SCAN bands, with their saddles and descents, in our DFT code, 87 runs (154 atoms): 98 to 2,443 s each on 8 vCPUs (AMD EPYC, Intel Xeon).", "r²SCAN saddle search and single point, in our DFT code, 6 runs (154 atoms): 187 to 278 s each on 8 vCPUs (AMD EPYC).", "single points in HSE06, DD-PBE0, HISS, with the search for lower states, in our DFT code, 10 runs (154 atoms): 33 to 40 s each on one H200.", "HSE06 saddle search and single point, in our DFT code, 5 runs (154 atoms): 21 to 27 s each on one H200.", "r²SCAN relaxation and single point, in our DFT code, 5 runs (154 atoms): 121 to 222 s each on 8 vCPUs (AMD EPYC).", "HSE06 relaxation and single point, in our DFT code, 5 runs (154 atoms): 18 to 33 s each on one H200.", "the whole cell's rough r²SCAN force constants, by finite differences, in our DFT code, 7 runs (154 atoms): 129 to 158 s each on one H200.", "single point with r²SCAN, then the RPA, in our DFT code, 4 runs (154 atoms): 68 to 70 s each on one H200.", "the whole cell's rough r²SCAN force constants, by finite differences, in our DFT code, 3 runs (154 atoms): 150 to 177 s each on one H100.", "single points in r²SCAN, HSE06, DD-PBE0, HISS, with the search for lower states, in our DFT code, 5 runs (154 atoms): 38 to 46 s each on one H100."]}